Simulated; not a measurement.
{"formula": "V2IrGa", "space_group": "Immm", "property": "plasma frequency and Fermi velocity", "method": {"name": "r²SCAN", "program": "The DFT code and BoltzTraP2 26.3.1", "known_error": "In our tests on 28 metals, its plasma frequencies missed the measured ones by 13% in the median and were mostly too high, most of all in the magnets Fe and FeSn, at 1.7 and 2.6 times the measured."}, "notes": ["BoltzTraP2 interpolated the bands from 324 irreducible k-points. The sums over the Fermi surface are at 300 K, without spin–orbit coupling. The plasma frequency is Drude's, unscreened. All electrons are taken to have one mean free path λ, which isn't calculated. Correlations that make electrons heavier are left out.", "These are the figures of the magnetic order that is given, and can change much with that order.", "The remaining notes are on the crystal's structure and ground state.", "r²SCAN can give a metal moments that are too large, or that the real one lacks, and can choose the wrong order."], "structure": {"cell": {"a": 3.071, "b": 4.1, "c": 8.687}, "sites": [["V", "4i", 0, 0, 0.2453], ["Ir", "2b", 0, 0.5, 0.5], ["Ga", "2d", 0.5, 0, 0.5]], "relaxed_in": "r²SCAN", "starting_structure": "a calculated one from the Alexandria database"}, "values": {"plasma_frequency_eV": 3.28, "rms_fermi_velocity_1e5_m_per_s": 3.59, "resistivity_times_mean_free_path_1e-16_ohm_m2": 17.6, "lowest_plasma_frequency_eV": 2.15, "highest_plasma_frequency_eV": 4.12, "resistivity_times_mean_free_path_along_best_axis_1e-16_ohm_m2": 12.1, "resistivity_times_mean_free_path_along_worst_axis_1e-16_ohm_m2": 35.8}, "ground_state": {"method": "r²SCAN", "program": "dft", "energy_above_hull_meV_per_atom": 76, "magnetic_order": "antiferromagnetic"}, "notes_on_the_results": {"notes": ["The plasma frequency is 4.12 eV along b, 3.27 along a and 2.15 along c, with a root mean square of 3.28. On their own k-mesh, these sums have 0.44 states per eV and atom at the Fermi level.", "The resistivity times λ is 12.1 × 10⁻¹⁶ Ω m² along b, 16.7 along a and 35.8 along c, with a harmonic mean of 17.6."]}, "run_times": {"this_property": ["r²SCAN single point with band energies, 3 runs (8 atoms, 1,920 k-points, spin-polarised): from 13 s (bands at 130 k-points) to 41 s (bands at 324 k-points) on 16 vCPUs, summing to 93 s.", "BoltzTraP2, band interpolation and Boltzmann transport, 2 runs (8 atoms, 16 bands): 9 s (130 irreducible k-points) and 11 s (324 irreducible k-points) on 4 vCPUs (AMD EPYC).", "Together these used 26 vCPU-minutes."]}}